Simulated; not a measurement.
{"material": "IrSn on ZnO(0001)", "family": "contacts to zinc oxide and gallium oxide", "design": {"semiconductor": "ZnO", "face": "(0001)", "contact": "IrSn"}, "name": "IrSn on ZnO(0001)", "semiconductor": "ZnO", "semiconductor_face": "(0001)", "contact": "IrSn", "contact_structure": "relaxed from COD 1522618", "contact_space_group": "P6_3/mmc", "spin": "none, so any magnetic order is left out", "terminating_element": null, "segregated_element": null, "method": "Periodic cells of alternating semiconductor and contact, each with two interfaces and its own orientation of the contact, which takes the strain. The learned potential PET-MAD chose each cell's endings and arrangement. Our DFT code then relaxed all but the semiconductor's middle in r²SCAN (PAW, 480 eV). A barrier joins r²SCAN's Fermi level to the bulk's HSE06 band edges through the electrostatic potential in that middle, with spin–orbit coupling in the valence edge. It is the named face's, and the interface energy is the mean of that face's and the opposite one's. The interface energy is against the bulk semiconductor and the strained contact, whose strain energy is the learned potential's, at the chemical potentials given, which are in the middle of any range that is left free, and against the pure element for any added atoms. That with no reservoir has each cell at the potentials that favour it least, of those that the two crystals allow. A relaxation has settled once its forces are under 0.12 eV/Å and the next step promises under 0.03 eV, or once they are under 0.35 eV/Å and two steps have gained under 0.03 eV.", "check_against_measurements": {"summary": "This method failed its comparison with measurements on such contacts. Against published electron barriers of 28 contacts on ZnO and β-Ga₂O₃, it was 0.57 eV off (root mean square), and 0.28 eV too low on average. The difference between two contacts was 0.75 eV off, which is worse than the 0.25 eV of predicting none, as it makes barriers vary with the metal far more than measured ones do. Compounds and interface energies are unchecked. That comparison came before the search was made to favour stoichiometric faces, and a rerun of most of its cases was still worse than predicting none. The calculated gaps of ZnO and β-Ga₂O₃ are only 2.50 and 4.19 eV, against a measured 3.35 (as quoted in Allen's thesis, University of Canterbury, 2008) and 4.88 (as quoted by Mock et al., Physical Review B 96, 245205, 2017), so hole barriers are probably too low. So these values are this method's, and aren't known to be a real contact's.", "properties": {}}, "notes": ["with one cell, the barrier is that of the arrangement found, and another search could give a different one", "on this polar face the barrier is rough, as the potential's slope in the semiconductor's middle is followed in a straight line to the face", "every interface is clean and at 0 K; the search lets the outer 3 to 4 Å of each crystal mix, which for a reactive metal can take up most or all of the contact, as that may be only 11 Å thick", "the search is short and can miss the lowest arrangement, and the barriers have no image lowering or band bending", "the k-mesh is shifted to leave out the zone's centre, so states at a band's very edge aren't sampled; a negative barrier means that the Fermi level lies in the band, and its size is rough", "VASP supplied the band edges' small steps from the k-mesh to the true extrema, and the spin–orbit shift", "in choosing the cells, any more or less O than a stoichiometric face has was priced at whichever end of the semiconductor's range of chemical potentials favours it least", "the search could add or remove outer atoms, so the element that meets the contact needn't be the one that usually ends this face"], "caution": "Some of these results are doubtful; see the notes after them.", "electron_barrier_eV": 0.17, "hole_barrier_eV": 2.32, "hse06_band_gap_eV": 2.5, "interface_energy_J_per_m2": 0.79, "interface_energy_with_no_reservoir_J_per_m2": 1.0, "values_are": "means over the cells", "cells_without_a_result": 0, "barrier_standard_error_eV": 0.27, "barrier_standard_error_is": "from the 0.27 eV by which such a contact's cells usually scatter", "chemical_potentials_against_the_elements_eV": {"Zn": -1.64, "O": -1.64, "Ir": -0.32, "Sn": -0.32}, "cells": [{"contact_face": "(0001)", "contact_strains_percent": [-6.2, -6.2], "area_angstrom2": 36.3, "formula": "Ir12O36Sn15Zn36", "electron_barrier_eV": 0.17, "hole_barrier_eV": 2.32, "interface_energy_J_per_m2": 0.79, "rough_electron_barrier_at_the_opposite_face_eV": -0.05, "k_mesh": [6, 6, 1], "largest_force_eV_per_angstrom": 0.098, "relaxation_settled": true, "thickest_mixed_layer_angstrom": 0.0, "contact_atoms": 27, "contact_atoms_over_3.6_angstrom_from_the_semiconductors": 21, "structure_from_the_learned_potential": {"lattice_angstrom": [[6.478, 0.0, 0.0], [-3.239, 5.61, 0.0], [-0.003, -1.869, 38.373]], "species": ["Sn", "Sn", "Sn", "Ir", "Ir", "Ir", "Sn", "Sn", "Sn", "O", "O", "O", "O", "Zn", "Zn", "Zn", "Zn", "O", "O", "O", "O", "Zn", "Zn", "Zn", "Zn", "O", "O", "O", "O", "Zn", "Zn", "Zn", "Zn", "O", "O", "O", "O", "Zn", "Zn", "Zn", "Zn", "O", "O", "O", "O", "Zn", "Zn", "Zn", "Zn", "O", "O", "O", "O", "Zn", "Zn", "Zn", "Zn", "O", "O", "O", "O", "Zn", "Zn", "Zn", "Zn", "O", "O", "O", "O", "Zn", "Zn", "Zn", "Zn", "O", "O", "O", "Zn", "O", "Zn", "Zn", "Zn", "Sn", "Sn", "Sn", "Ir", "Ir", "Ir", "Sn", "Sn", "Sn", "Ir", "Ir", "Ir", "Sn", "Sn", "Sn", "Ir", "Ir", "Ir"], "cartesian_positions_angstrom": [[4.867, 2.806, -16.232], [1.63, 0.934, -15.936], [1.625, 4.679, -15.482], [0.27, 2.743, -14.324], [3.877, 1.211, -14.316], [3.972, 4.461, -14.321], [-0.381, 4.892, -12.892], [6.056, 0.694, -12.885], [2.439, 2.83, -12.884], [-0.082, 5.448, -10.824], [6.381, 0.156, -10.821], [1.804, 2.814, -10.821], [4.857, 2.805, -10.672], [1.62, 4.675, -10.109], [-1.79, 4.63, -10.115], [0.047, 2.043, -10.111], [3.364, 1.741, -10.112], [1.621, 4.676, -8.17], [-1.661, 4.69, -8.157], [0.035, 1.901, -8.155], [3.249, 1.826, -8.155], [4.858, 2.806, -7.53], [6.461, 0.038, -7.497], [1.662, 2.801, -7.497], [-0.024, 5.575, -7.496], [-0.006, 0.009, -5.541], [4.858, 2.806, -5.559], [-0.004, 5.602, -5.54], [1.629, 2.808, -5.54], [1.619, 4.675, -4.894], [3.247, 1.864, -4.899], [-1.63, 4.67, -4.899], [0.0, 1.881, -4.899], [1.619, 4.675, -2.929], [3.239, 1.87, -2.929], [-1.619, 4.675, -2.929], [0.0, 1.87, -2.929], [0.0, 0.0, -2.296], [4.858, 2.805, -2.296], [0.0, 5.61, -2.296], [1.619, 2.805, -2.296], [0.0, 0.0, -0.316], [4.858, 2.805, -0.316], [0.0, 5.61, -0.316], [1.619, 2.805, -0.316], [1.619, 4.675, 0.316], [3.239, 1.87, 0.316], [-1.619, 4.675, 0.316], [0.0, 1.87, 0.316], [1.619, 4.675, 2.296], [3.239, 1.87, 2.296], [-1.619, 4.675, 2.296], [0.0, 1.87, 2.296], [0.0, 0.0, 2.929], [4.858, 2.805, 2.929], [0.0, 5.61, 2.929], [1.619, 2.805, 2.929], [0.008, 0.003, 4.922], [4.851, 2.811, 4.922], [-0.003, 5.601, 4.922], [1.619, 2.805, 4.911], [1.626, 4.671, 5.511], [3.231, 1.864, 5.511], [-1.62, 4.674, 5.546], [-0.002, 1.877, 5.511], [1.647, 4.666, 7.504], [3.218, 1.848, 7.504], [-0.008, 1.898, 7.505], [-1.621, 4.674, 7.565], [4.827, 2.771, 8.099], [-0.015, 0.041, 8.099], [0.042, 5.599, 8.1], [1.619, 2.804, 8.135], [0.02, 0.098, 10.112], [4.759, 2.778, 10.112], [0.066, 5.539, 10.113], [-1.626, 4.674, 10.388], [1.617, 2.806, 10.106], [-0.027, 1.955, 10.852], [3.172, 1.807, 10.855], [1.699, 4.652, 10.854], [-0.382, 2.604, 13.428], [2.46, 4.64, 13.427], [2.802, 1.164, 13.432], [4.03, 3.053, 15.004], [0.21, 4.755, 15.003], [0.634, 0.604, 15.004], [1.63, 2.804, 16.027], [4.862, 0.934, 16.556], [-1.612, 4.678, 16.925], [3.392, 2.772, 18.038], [0.773, 4.353, 18.035], [0.714, 1.294, 18.036], [2.873, 0.654, 19.5], [-0.861, 2.804, 19.5], [2.867, 4.963, 19.499], [3.429, 2.84, 20.974], [0.695, 4.353, 20.971], [0.752, 1.225, 20.974]]}, "structure_relaxed_in_r2scan": {"lattice_angstrom": [[6.478, 0.0, 0.0], [-3.239, 5.61, 0.0], [0.001, -1.869, 38.403]], "species": ["Sn", "Sn", "Sn", "Ir", "Ir", "Ir", "Sn", "Sn", "Sn", "O", "O", "O", "O", "Zn", "Zn", "Zn", "Zn", "O", "O", "O", "O", "Zn", "Zn", "Zn", "Zn", "O", "O", "O", "O", "Zn", "Zn", "Zn", "Zn", "O", "O", "O", "O", "Zn", "Zn", "Zn", "Zn", "O", "O", "O", "O", "Zn", "Zn", "Zn", "Zn", "O", "O", "O", "O", "Zn", "Zn", "Zn", "Zn", "O", "O", "O", "O", "Zn", "Zn", "Zn", "Zn", "O", "O", "O", "O", "Zn", "Zn", "Zn", "Zn", "O", "O", "O", "Zn", "O", "Zn", "Zn", "Zn", "Sn", "Sn", "Sn", "Ir", "Ir", "Ir", "Sn", "Sn", "Sn", "Ir", "Ir", "Ir", "Sn", "Sn", "Sn", "Ir", "Ir", "Ir"], "cartesian_positions_angstrom": [[4.842, 2.778, -16.209], [1.601, 0.912, -15.851], [1.658, 4.633, -15.421], [0.2, 2.789, -14.265], [3.864, 1.145, -14.305], [4.007, 4.395, -14.256], [-0.392, 4.889, -12.82], [6.072, 0.664, -12.914], [2.411, 2.78, -12.904], [-0.09, 5.451, -10.756], [6.38, 0.171, -10.803], [1.809, 2.812, -10.802], [4.857, 2.819, -10.571], [1.632, 4.676, -10.115], [-1.818, 4.656, -10.092], [0.066, 2.05, -10.117], [3.356, 1.74, -10.102], [1.625, 4.678, -8.16], [-1.671, 4.701, -8.123], [0.045, 1.908, -8.139], [3.249, 1.822, -8.128], [4.863, 2.808, -7.55], [6.454, 0.051, -7.491], [1.669, 2.807, -7.495], [-0.021, 5.572, -7.498], [-0.01, 0.015, -5.525], [4.858, 2.808, -5.558], [-0.005, 5.6, -5.529], [1.632, 2.81, -5.528], [1.618, 4.678, -4.896], [3.25, 1.866, -4.906], [-1.633, 4.672, -4.906], [-0.001, 1.889, -4.904], [1.619, 4.675, -2.929], [3.239, 1.87, -2.929], [-1.619, 4.675, -2.929], [0.0, 1.87, -2.929], [0.0, 0.0, -2.296], [4.858, 2.805, -2.296], [0.0, 5.61, -2.296], [1.619, 2.805, -2.296], [0.0, 0.0, -0.316], [4.858, 2.805, -0.316], [0.0, 5.61, -0.316], [1.619, 2.805, -0.316], [1.619, 4.675, 0.316], [3.239, 1.87, 0.316], [-1.619, 4.675, 0.316], [0.0, 1.87, 0.316], [1.619, 4.675, 2.296], [3.239, 1.87, 2.296], [-1.619, 4.675, 2.296], [0.0, 1.87, 2.296], [0.0, 0.0, 2.929], [4.858, 2.805, 2.929], [0.0, 5.61, 2.929], [1.619, 2.805, 2.929], [0.008, 0.01, 4.906], [4.848, 2.817, 4.905], [-0.002, 5.605, 4.906], [1.618, 2.81, 4.896], [1.627, 4.678, 5.526], [3.231, 1.869, 5.526], [-1.622, 4.68, 5.561], [-0.005, 1.885, 5.524], [1.655, 4.677, 7.498], [3.22, 1.853, 7.498], [-0.01, 1.912, 7.495], [-1.619, 4.683, 7.552], [4.827, 2.782, 8.137], [-0.008, 0.057, 8.133], [0.046, 5.603, 8.132], [1.62, 2.812, 8.165], [0.037, 0.136, 10.118], [4.746, 2.794, 10.125], [0.08, 5.534, 10.119], [-1.623, 4.69, 10.448], [1.62, 2.815, 10.122], [-0.032, 1.995, 10.894], [3.165, 1.799, 10.865], [1.733, 4.665, 10.866], [-0.421, 2.607, 13.489], [2.473, 4.617, 13.426], [2.778, 1.108, 13.443], [3.978, 3.024, 15.073], [0.224, 4.758, 15.06], [0.658, 0.518, 15.01], [1.572, 2.759, 16.052], [4.87, 0.918, 16.577], [-1.605, 4.643, 16.968], [3.378, 2.772, 18.104], [0.771, 4.338, 18.117], [0.707, 1.252, 18.101], [2.874, 0.642, 19.57], [-0.861, 2.792, 19.564], [2.871, 4.952, 19.562], [3.42, 2.829, 21.039], [0.729, 4.316, 21.045], [0.736, 1.203, 21.071]]}}], "notes_on_the_results": {"notes": ["at electron barriers under 0.37 eV the Fermi level is inside r²SCAN's own conduction band, whose electrons may hold the barrier up", "the search could add or remove atoms at the chemical potentials given, as if from a reservoir, and the interface energy includes what that gained; had the two crystals been their only source, with pure elements left over, the same cells would give 1.00 J/m², or less if those elements reacted in turn"]}, "run_times": ["structure search with the learned potential PET-MAD (99 atoms): 685 s on 16 vCPUs (AMD EPYC).", "r²SCAN relaxation in our DFT code (99 atoms): 106 s on 16 vCPUs (Intel Xeon).", "r²SCAN single point in our DFT code (99 atoms): 410 s on 16 vCPUs (AMD EPYC)."]}